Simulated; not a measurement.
{"formula": "Ba2Au6SnSi", "space_group": "R-3m", "property": "Mössbauer parameters", "of": {"nucleus": "197Au"}, "method": {"name": "r²SCAN", "program": "dft", "known_error": "Those of linear gold(I) were 11 to 38% too small, and those of square-planar gold(III) up to 1.9 mm/s off, most of all where the measured one is near zero."}, "notes": ["Spin–orbit coupling is left out, which can move the gradients at and beside Au and Sn. In our tests it moved some heavy elements' by next to nothing, and Bi's in Bi₂Se₃ by over half.", "The line was fitted to shifts from −1.47 to +2.45 mm/s, so one outside that range may be further off."], "values": {"sites": {"Au": {"isomer_shift_mm_per_s": null, "quadrupole_splitting_mm_per_s": -1.94, "Vzz_1e21_V_per_m2": -18.3, "asymmetry": 0.03, "Vzz_axis": "towards a neighbouring Si"}}}, "structure": {"cell": {"a": 6.793, "c": 18.834}, "sites": [["Ba", "6c", 0, 0, 0.283], ["Au", "18h", 0.1446, 0.8554, 0.114], ["Sn", "3a", 0, 0, 0], ["Si", "3b", 0, 0, 0.5]], "relaxed_in": "r²SCAN", "starting_structure": "a calculated one from the Alexandria database"}, "ground_state": {"method": "r²SCAN", "program": "dft", "energy_above_hull_meV_per_atom": 60, "magnetic_order": "none"}, "notes_on_the_results": {"notes": ["The parameters are for atoms at rest. Velocities are for the γ ray of 77.3 keV. The splitting has the sign of eQVzz, for the ground level's tabulated quadrupole moment Q of +547 mb (Stone, IAEA, INDC(NDS)-0833, 2021).", "At Au the isomer shift comes out as +3.71 mm/s.", "By Löwdin's projections in the DFT code, Au's d orbitals hold 9.69 electrons, and dxy + dx²−y² − (dxz + dyz)/2 − dz² is +0.11, with z along the axis of Vzz. These counts move charge from anions to cations, so they compare only between sites with like neighbours, and to about 0.03 electron. A positive imbalance makes Vzz more positive, but uneven p orbitals, which aren't counted, often outweigh it.", "The isomer shift is against a source in Pt, from the density at the nucleus by a straight line that is fitted to the measured shifts of 12 sites. It misses those by nearly a fifth of their range, so the shift isn't given as a value."]}, "run_times": {"this_property": ["r²SCAN single point with electric field gradients (10 atoms, 12×12×12 k-mesh): 85 s on 4 vCPUs (Intel Xeon).", "r²SCAN single point with electric field gradients on a coarser k-mesh as a check (10 atoms, 800 k-points): 42 s on 4 vCPUs (Intel Xeon).", "r²SCAN single point (10 atoms, 432 k-points): 42 s on 4 vCPUs (AMD EPYC).", "Together these used 11 vCPU-minutes."]}}